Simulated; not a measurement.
{"material": "Al₃Sc(111) on BeAl₂O₄(100) (olivine structure)", "family": "metal films on oxides and halides", "design": {"metal": "Al3Sc(111)", "substrate": "BeAl2O4(100)"}, "interface": "Al₃Sc(111) on BeAl₂O₄(100) (olivine structure)", "metal_structure": "L1₂", "model": "A clean film on a clean face, at 0 K. It is strained to a common cell with at least six of its atoms to a layer, and never to a smaller one or a multiple of that, even where the two lattices match, so it usually meets the face at many different sites. The work of adhesion is the work to part them, or twice the metal's surface energy if that is less. The contact angle follows from it by the Young–Dupré equation.", "method": "r²SCAN+rVV10 with PAW at 450 eV, in the DFT code. The learned potential PET-MAD searched for the face's reconstruction and the film's placing, and DFT relaxed the lowest that it found, with the ceramic's lower half held and the film's outer layers rigid. There is no dipole correction. Each material's crystal and surface energy, and an insulator's band edges, were calculated once beforehand, and aren't among this design's timed runs.", "check_against_measurements": {"summary": "The work of adhesion was compared with published wetting, mostly read at second hand (Harding 1970, Ogino 1973, Li 1992, Gladkikh 2015, and others). Nearly all is of liquid drops, whose works were divided by 0.78, the median ratio of the liquids' measured tensions to the calculated surface energies. On 46 pairs, changes were 0.73 J/m² off, against 0.84 for predicting none, but changes of substrate alone were no better than predicting none, and Fe, Co and Ni on silica came out about 1 J/m² too low. So the least change is supported only for a change of metal. A single contact angle, fitted to all pairs, does better, at 0.60. Pairs that reacted in the laboratory were left out, though some are allowed here, such as Ti on MgO. The angle was not scored, and the height and the barrier are unchecked. Three pairs that were found later, on Y₂O₃ and BaTiO₃, were missed by 0.4 to 0.6 J/m², and leave those figures nearly as they are. Only 16 of the listed crystals were compared, so the rest are unchecked, as are films of Sb, Bi and compounds.", "properties": {"work of adhesion": {"bar": "missed, with an error in a change of 0.73 J/m² where at most 0.45 was allowed, and 73% of signs right where 80% were needed", "least_change_taken_as_resolved": "0.8 J/m²"}}, "failed": {"a work of adhesion's change between two substrates": "an error in a change of 0.68 J/m², against a bar of 0.45 and 0.60 for predicting no change"}}, "warnings": ["The film is perfectly ordered, and none of its elements is let gather at a face. Its contact angle is only formal.", "To fit the cell, the film is strained by over 7% in one direction, far more than a thick film would hold. The work to part is that strained film's, while the metal's surface energy, which sets the contact angle and caps the work of adhesion, is the unstrained one."], "caution": "Some of these results are doubtful; see the notes after them.", "work_of_adhesion_J_per_m2": 1.66, "work_to_part_J_per_m2": 1.66, "work_to_part_before_sides_relax_J_per_m2": 4.1, "work_to_part_by_PET_MAD_J_per_m2": 1.4, "contact_angle_degrees": 84, "metal_surface_energy_J_per_m2": 1.5, "ceramic_surface_energy_mean_of_both_faces_J_per_m2": 2.44, "first_layer_above_highest_ceramic_atom_angstrom": 1.86, "first_layer_to_nearest_ceramic_atom": {"Al–Al": {"least_angstrom": 2.67, "mean_angstrom": 2.88}, "Al–O": {"least_angstrom": 1.93, "mean_angstrom": 3.04}, "Al–Be": {"least_angstrom": 2.56, "mean_angstrom": 3.81}, "Sc–Al": {"least_angstrom": 2.74, "mean_angstrom": 3.01}, "Sc–O": {"least_angstrom": 2.06, "mean_angstrom": 2.71}, "Sc–Be": {"least_angstrom": 2.65, "mean_angstrom": 3.55}}, "in_the_top_angstrom_of_a_cell_of_the_bare_face": "4 O, 1 Al and 1 Be", "area_angstrom2": 144.8, "film_principal_strains": [0.0841, -0.0735], "angle_as_laid_between_film_shortest_in_plane_bond_and_face_shortest_repeat_degrees": 22.4, "k_mesh": [5, 1, 1], "electron_barrier_with_HSE06_edges_eV": 3.46, "ceramic_HSE06_gap_on_its_mesh_eV": 8.39, "barrier_range_over_the_middle_atoms_eV": 1.23, "barrier_definition": "The bulk's HSE06 conduction edge, lined up on the electrostatic potential at the slab's middle atoms, less the slab's r²SCAN+rVV10 Fermi level. The range is the span of those atoms' line-ups. That span is between single sites of a thin, relaxed slab, and isn't the mean's error. In 173 test designs the innermost atoms alone moved the mean by at most about 0.25 eV.", "bulk_HSE06_and_r2SCAN_edges_seconds_on_16_CPUs": 66, "crystals": ["BeAl₂O₄ is indexed in Pnma, with a = 9.386 Å, b = 5.464 Å, c = 4.415 Å, as DFT relaxed it. It started from the Crystallography Open Database's entry 9005861, which PET-MAD relaxed first.", "Al₃Sc is indexed in Pm-3m, with a = 4.079 Å, as DFT relaxed it. It started from the Materials Project's entry mp-2121, which PET-MAD relaxed first."], "structure_relaxed_by_PET_MAD": {"cell_angstrom": [[-5.464, 0.0, 0.0], [0.0, -26.493, 0.0], [0.0, 0.0, 28.776]], "elements": ["Al", "Al", "Al", "Al", "Al", "Al", "O", "O", "O", "O", "O", "O", "O", "O", "O", "O", "O", "O", "Be", "Be", "Be", "Be", "Be", "Be", "O", "O", "O", "O", "O", "O", "O", "O", "O", "O", "O", "O", "Al", "Al", "Al", "Al", "Al", "Al", "Al", "Al", "Al", "Al", "Al", "Al", "O", "O", "O", "O", "O", "O", "O", "O", "O", "O", "O", "O", "Be", "Be", "Be", "Be", "Be", "Be", "O", "O", "O", "O", "O", "O", "O", "O", "O", "O", "O", "O", "Al", "Al", "Al", "Al", "Al", "Al", "Al", "Al", "Al", "Al", "Al", "Al", "O", "O", "O", "O", "O", "O", "O", "O", "O", "O", "O", "O", "Be", "Be", "Be", "Be", "Be", "Be", "O", "O", "O", "O", "O", "O", "O", "O", "O", "O", "O", "O", "Al", "Al", "Al", "Al", "Al", "Al", "Al", "Al", "Al", "Al", "Al", "Al", "O", "O", "O", "O", "O", "O", "O", "O", "O", "O", "O", "O", "Be", "Be", "Be", "Be", "Be", "Be", "O", "O", "O", "O", "O", "O", "O", "O", "O", "O", "O", "O", "Al", "Al", "Al", "Al", "Al", "Al", "Al", "Al", "Al", "Al", "Al", "Al", "Al", "Al", "Al", "Al", "Al", "Al", "Al", "Al", "Al", "Sc", "Sc", "Sc", "Sc", "Sc", "Al", "Al", "Al", "Al", "Al", "Al", "Al", "Al", "Al", "Al", "Al", "Al", "Al", "Al", "Al", "Sc", "Sc", "Sc", "Sc", "Sc", "Al", "Al", "Al", "Al", "Al", "Al", "Al", "Al", "Al", "Al", "Al", "Al", "Al", "Al", "Al", "Sc", "Sc", "Sc", "Sc", "Sc", "Al", "Al", "Al", "Al", "Al", "Al", "Al", "Al", "Al", "Al", "Al", "Al", "Al", "Al", "Al", "Sc", "Sc", "Sc", "Sc", "Sc"], "positions_angstrom": [[-4.1, -17.932, 5.519], [-4.1, -13.517, 5.519], [-4.1, -9.101, 5.519], [-4.1, -4.686, 5.519], [-4.1, -0.27, 5.519], [-4.1, -22.348, 5.519], [-0.084, -18.747, 5.5], [-0.084, -14.332, 5.5], [-0.084, -9.916, 5.5], [-0.084, -5.501, 5.5], [-0.084, -1.085, 5.5], [-0.084, -23.162, 5.5], [-2.651, -18.747, 5.5], [-2.651, -14.331, 5.5], [-2.651, -9.916, 5.5], [-2.651, -5.5, 5.5], [-2.651, -1.085, 5.5], [-2.651, -23.162, 5.5], [-1.367, -17.993, 6.069], [-1.367, -13.578, 6.069], [-1.367, -9.162, 6.069], [-1.367, -4.747, 6.069], [-1.367, -0.331, 6.069], [-1.367, -22.408, 6.069], [-1.367, -20.908, 6.333], [-1.367, -16.492, 6.333], [-1.367, -12.077, 6.333], [-1.367, -7.661, 6.333], [-1.367, -3.246, 6.333], [-1.367, -25.323, 6.333], [-4.099, -20.928, 6.449], [-4.099, -16.512, 6.449], [-4.099, -12.097, 6.449], [-4.099, -7.681, 6.449], [-4.099, -3.266, 6.449], [-4.099, -25.343, 6.449], [-0.07, -19.899, 7.04], [-0.07, -15.483, 7.04], [-0.07, -11.068, 7.04], [-0.07, -6.652, 7.04], [-0.07, -2.237, 7.04], [-0.07, -24.314, 7.04], [-2.664, -19.898, 7.04], [-2.664, -15.483, 7.04], [-2.664, -11.068, 7.04], [-2.664, -6.652, 7.04], [-2.664, -2.237, 7.04], [-2.664, -24.314, 7.04], [-1.367, -18.755, 7.7], [-1.367, -14.34, 7.7], [-1.367, -9.924, 7.7], [-1.367, -5.509, 7.7], [-1.367, -1.093, 7.7], [-1.367, -23.171, 7.7], [-4.099, -18.9, 7.851], [-4.099, -14.484, 7.851], [-4.099, -10.069, 7.851], [-4.099, -5.653, 7.851], [-4.099, -1.238, 7.851], [-4.099, -23.315, 7.851], [-4.099, -21.776, 8.078], [-4.099, -17.36, 8.078], [-4.099, -12.945, 8.078], [-4.099, -8.529, 8.078], [-4.099, -4.114, 8.078], [-4.099, -26.191, 8.078], [-5.369, -20.989, 8.639], [-5.369, -16.573, 8.639], [-5.369, -12.158, 8.639], [-5.369, -7.742, 8.639], [-5.369, -3.327, 8.639], [-5.369, -25.404, 8.639], [-2.829, -20.989, 8.64], [-2.829, -16.573, 8.64], [-2.829, -12.158, 8.64], [-2.829, -7.742, 8.64], [-2.829, -3.327, 8.64], [-2.829, -25.404, 8.64], [-1.366, -22.054, 9.202], [-1.366, -17.638, 9.202], [-1.366, -13.223, 9.202], [-1.366, -8.807, 9.202], [-1.366, -4.392, 9.202], [-1.366, -26.469, 9.202], [-4.104, -19.84, 9.594], [-4.106, -15.411, 9.602], [-4.1, -11.01, 9.614], [-4.1, -6.58, 9.614], [-4.099, -2.155, 9.611], [-4.081, -24.271, 9.643], [-0.089, -18.78, 10.236], [-0.082, -14.371, 10.255], [-0.081, -9.959, 10.26], [-0.087, -5.55, 10.261], [-0.071, -1.101, 10.242], [-0.069, -23.196, 10.256], [-2.667, -18.781, 10.237], [-2.66, -14.375, 10.252], [-2.66, -9.96, 10.267], [-2.659, -5.548, 10.263], [-2.625, -1.125, 10.217], [-2.646, -23.179, 10.247], [-1.377, -19.566, 10.871], [-1.37, -15.146, 10.888], [-1.37, -10.744, 10.901], [-1.374, -6.316, 10.894], [-1.338, -1.888, 10.88], [-1.364, -23.984, 10.879], [-1.366, -21.108, 10.94], [-1.377, -16.704, 10.942], [-1.365, -12.303, 10.941], [-1.372, -7.879, 10.958], [-1.367, -3.464, 10.94], [-1.361, -25.528, 10.962], [-4.108, -20.906, 11.158], [-4.127, -16.503, 11.158], [-4.1, -12.094, 11.16], [-4.104, -7.674, 11.184], [-4.104, -3.273, 11.127], [-4.009, -25.274, 11.229], [-5.452, -22.067, 11.754], [-5.482, -17.656, 11.743], [-5.458, -13.237, 11.791], [-5.464, -8.825, 11.766], [-5.455, -4.392, 11.773], [-5.414, 0.051, 11.844], [-2.747, -22.058, 11.764], [-2.75, -17.654, 11.737], [-2.741, -13.237, 11.769], [-2.742, -8.825, 11.781], [-2.754, -4.39, 11.778], [-2.744, -0.024, 11.748], [-1.381, -18.778, 12.382], [-1.37, -14.391, 12.412], [-1.366, -9.942, 12.426], [-1.376, -5.529, 12.434], [-1.364, -1.076, 12.419], [-1.371, -23.118, 12.406], [-4.121, -18.573, 12.632], [-4.092, -14.189, 12.659], [-4.104, -9.753, 12.696], [-4.111, -5.32, 12.672], [-4.063, -0.917, 12.535], [-4.103, -22.961, 12.719], [-4.111, -20.131, 12.625], [-4.11, -15.726, 12.61], [-4.097, -11.322, 12.662], [-4.107, -6.86, 12.649], [-4.097, -2.41, 12.558], [-4.056, -24.579, 12.838], [-5.373, -20.893, 13.333], [-5.387, -16.492, 13.373], [-5.388, -12.077, 13.295], [-5.402, -7.679, 13.336], [-5.42, -3.175, 13.257], [-5.403, -25.266, 13.254], [-2.84, -20.886, 13.306], [-2.836, -16.533, 13.296], [-2.78, -12.071, 13.276], [-2.827, -7.684, 13.346], [-2.809, -3.187, 13.259], [-2.785, -25.104, 13.672], [-1.391, -19.909, 13.848], [-1.409, -15.507, 13.896], [-1.345, -11.094, 13.877], [-1.386, -6.648, 13.872], [-1.386, -2.213, 13.842], [-1.235, -24.268, 13.762], [-8.357, -19.214, 16.088], [-6.612, -13.868, 16.102], [-4.175, -35.245, 14.402], [-7.304, -29.958, 16.377], [-5.55, -24.172, 16.172], [-4.154, -17.624, 14.323], [-7.95, -11.448, 16.334], [-5.529, -32.601, 16.234], [-9.107, -27.859, 16.249], [-7.181, -22.006, 16.17], [-7.797, -16.482, 16.394], [-5.084, -10.998, 16.138], [-8.279, -32.583, 16.231], [-6.261, -27.178, 16.057], [-4.127, -21.967, 14.415], [-5.643, -19.298, 16.327], [-9.455, -13.258, 14.66], [-6.847, -35.225, 16.195], [-4.164, -30.541, 14.656], [-8.312, -24.91, 15.897], [-5.504, -20.973, 18.573], [-8.735, -15.436, 18.602], [-6.506, -10.325, 18.503], [-4.259, -31.466, 18.456], [-7.604, -26.345, 18.435], [-7.05, -18.233, 18.524], [-4.824, -12.997, 18.331], [-8.156, -34.157, 18.541], [-5.881, -28.862, 18.391], [-3.91, -23.43, 18.398], [-4.31, -18.179, 18.529], [-7.583, -12.976, 18.558], [-5.391, -34.17, 18.502], [-8.635, -28.958, 18.616], [-6.688, -23.551, 18.485], [-8.246, -20.787, 18.573], [-5.99, -15.625, 18.53], [-3.783, -10.303, 18.63], [-6.982, -31.576, 18.659], [-4.88, -26.153, 18.462], [-5.73, -17.329, 20.92], [-9.008, -12.03, 20.92], [-6.822, -33.225, 20.92], [-4.637, -27.926, 20.92], [-7.915, -22.627, 20.92], [-4.09, -19.978, 20.92], [-7.369, -14.68, 20.92], [-5.183, -35.874, 20.92], [-8.462, -30.575, 20.92], [-6.276, -25.277, 20.92], [-6.822, -19.978, 20.92], [-4.637, -14.68, 20.92], [-7.915, -35.874, 20.92], [-5.73, -30.575, 20.92], [-9.008, -25.277, 20.92], [-8.462, -17.329, 20.92], [-6.276, -12.03, 20.92], [-4.09, -33.225, 20.92], [-7.369, -27.926, 20.92], [-5.183, -22.627, 20.92], [-8.279, -19.095, 23.276], [-6.094, -13.796, 23.276], [-3.908, -34.991, 23.276], [-7.187, -29.692, 23.276], [-5.001, -24.394, 23.276], [-4.455, -16.446, 23.276], [-7.733, -11.147, 23.276], [-5.547, -32.342, 23.276], [-8.826, -27.043, 23.276], [-6.64, -21.744, 23.276], [-7.187, -16.446, 23.276], [-5.001, -11.147, 23.276], [-8.279, -32.342, 23.276], [-6.094, -27.043, 23.276], [-3.908, -21.744, 23.276], [-5.547, -19.095, 23.276], [-8.826, -13.796, 23.276], [-6.64, -34.991, 23.276], [-4.455, -29.692, 23.276], [-7.733, -24.394, 23.276]]}, "structure_relaxed_by_DFT": {"cell_angstrom": [[-5.464, 0.0, 0.0], [0.0, -26.493, 0.0], [0.0, 0.0, 28.776]], "elements": ["Al", "Al", "Al", "Al", "Al", "Al", "O", "O", "O", "O", "O", "O", "O", "O", "O", "O", "O", "O", "Be", "Be", "Be", "Be", "Be", "Be", "O", "O", "O", "O", "O", "O", "O", "O", "O", "O", "O", "O", "Al", "Al", "Al", "Al", "Al", "Al", "Al", "Al", "Al", "Al", "Al", "Al", "O", "O", "O", "O", "O", "O", "O", "O", "O", "O", "O", "O", "Be", "Be", "Be", "Be", "Be", "Be", "O", "O", "O", "O", "O", "O", "O", "O", "O", "O", "O", "O", "Al", "Al", "Al", "Al", "Al", "Al", "Al", "Al", "Al", "Al", "Al", "Al", "O", "O", "O", "O", "O", "O", "O", "O", "O", "O", "O", "O", "Be", "Be", "Be", "Be", "Be", "Be", "O", "O", "O", "O", "O", "O", "O", "O", "O", "O", "O", "O", "Al", "Al", "Al", "Al", "Al", "Al", "Al", "Al", "Al", "Al", "Al", "Al", "O", "O", "O", "O", "O", "O", "O", "O", "O", "O", "O", "O", "Be", "Be", "Be", "Be", "Be", "Be", "O", "O", "O", "O", "O", "O", "O", "O", "O", "O", "O", "O", "Al", "Al", "Al", "Al", "Al", "Al", "Al", "Al", "Al", "Al", "Al", "Al", "Al", "Al", "Al", "Al", "Al", "Al", "Al", "Al", "Al", "Sc", "Sc", "Sc", "Sc", "Sc", "Al", "Al", "Al", "Al", "Al", "Al", "Al", "Al", "Al", "Al", "Al", "Al", "Al", "Al", "Al", "Sc", "Sc", "Sc", "Sc", "Sc", "Al", "Al", "Al", "Al", "Al", "Al", "Al", "Al", "Al", "Al", "Al", "Al", "Al", "Al", "Al", "Sc", "Sc", "Sc", "Sc", "Sc", "Al", "Al", "Al", "Al", "Al", "Al", "Al", "Al", "Al", "Al", "Al", "Al", "Al", "Al", "Al", "Sc", "Sc", "Sc", "Sc", "Sc"], "positions_angstrom": [[-4.1, -17.932, 5.519], [-4.1, -13.517, 5.519], [-4.1, -9.101, 5.519], [-4.1, -4.686, 5.519], [-4.1, -0.27, 5.519], [-4.1, -22.348, 5.519], [-0.084, -18.747, 5.5], [-0.084, -14.332, 5.5], [-0.084, -9.916, 5.5], [-0.084, -5.501, 5.5], [-0.084, -1.085, 5.5], [-0.084, -23.162, 5.5], [-2.651, -18.747, 5.5], [-2.651, -14.331, 5.5], [-2.651, -9.916, 5.5], [-2.651, -5.5, 5.5], [-2.651, -1.085, 5.5], [-2.651, -23.162, 5.5], [-1.367, -17.993, 6.069], [-1.367, -13.578, 6.069], [-1.367, -9.162, 6.069], [-1.367, -4.747, 6.069], [-1.367, -0.331, 6.069], [-1.367, -22.408, 6.069], [-1.367, -20.908, 6.333], [-1.367, -16.492, 6.333], [-1.367, -12.077, 6.333], [-1.367, -7.661, 6.333], [-1.367, -3.246, 6.333], [-1.367, -25.323, 6.333], [-4.099, -20.928, 6.449], [-4.099, -16.512, 6.449], [-4.099, -12.097, 6.449], [-4.099, -7.681, 6.449], [-4.099, -3.266, 6.449], [-4.099, -25.343, 6.449], [-0.07, -19.899, 7.04], [-0.07, -15.483, 7.04], [-0.07, -11.068, 7.04], [-0.07, -6.652, 7.04], [-0.07, -2.237, 7.04], [-0.07, -24.314, 7.04], [-2.664, -19.898, 7.04], [-2.664, -15.483, 7.04], [-2.664, -11.068, 7.04], [-2.664, -6.652, 7.04], [-2.664, -2.237, 7.04], [-2.664, -24.314, 7.04], [-1.367, -18.755, 7.7], [-1.367, -14.34, 7.7], [-1.367, -9.924, 7.7], [-1.367, -5.509, 7.7], [-1.367, -1.093, 7.7], [-1.367, -23.171, 7.7], [-4.099, -18.9, 7.851], [-4.099, -14.484, 7.851], [-4.099, -10.069, 7.851], [-4.099, -5.653, 7.851], [-4.099, -1.238, 7.851], [-4.099, -23.315, 7.851], [-4.099, -21.776, 8.078], [-4.099, -17.36, 8.078], [-4.099, -12.945, 8.078], [-4.099, -8.529, 8.078], [-4.099, -4.114, 8.078], [-4.099, -26.191, 8.078], [-5.369, -20.989, 8.639], [-5.369, -16.573, 8.639], [-5.369, -12.158, 8.639], [-5.369, -7.742, 8.639], [-5.369, -3.327, 8.639], [-5.369, -25.404, 8.639], [-2.829, -20.989, 8.64], [-2.829, -16.573, 8.64], [-2.829, -12.158, 8.64], [-2.829, -7.742, 8.64], [-2.829, -3.327, 8.64], [-2.829, -25.404, 8.64], [-1.366, -22.054, 9.202], [-1.366, -17.638, 9.202], [-1.366, -13.223, 9.202], [-1.366, -8.807, 9.202], [-1.366, -4.392, 9.202], [-1.366, -26.469, 9.202], [-4.101, -19.842, 9.61], [-4.107, -15.414, 9.62], [-4.1, -11.01, 9.63], [-4.099, -6.579, 9.626], [-4.087, -2.143, 9.632], [-4.076, -24.271, 9.648], [-0.085, -18.778, 10.225], [-0.09, -14.372, 10.239], [-0.079, -9.958, 10.245], [-0.085, -5.546, 10.242], [-0.074, -1.104, 10.219], [-0.061, -23.19, 10.233], [-2.661, -18.778, 10.224], [-2.664, -14.372, 10.237], [-2.655, -9.958, 10.245], [-2.652, -5.546, 10.248], [-2.625, -1.11, 10.212], [-2.636, -23.178, 10.227], [-1.373, -19.568, 10.871], [-1.379, -15.149, 10.89], [-1.367, -10.743, 10.899], [-1.369, -6.315, 10.891], [-1.354, -1.878, 10.872], [-1.35, -23.984, 10.87], [-1.359, -21.112, 10.918], [-1.378, -16.71, 10.93], [-1.374, -12.306, 10.924], [-1.363, -7.88, 10.933], [-1.367, -3.46, 10.92], [-1.352, -25.526, 10.933], [-4.094, -20.908, 11.139], [-4.122, -16.508, 11.145], [-4.109, -12.093, 11.154], [-4.104, -7.675, 11.154], [-4.094, -3.276, 11.116], [-4.017, -25.282, 11.188], [-5.44, -22.07, 11.747], [-5.478, -17.661, 11.748], [-5.47, -13.241, 11.786], [-5.456, -8.822, 11.772], [-5.45, -4.385, 11.759], [-5.406, 0.041, 11.811], [-2.737, -22.066, 11.757], [-2.75, -17.662, 11.747], [-2.75, -13.238, 11.777], [-2.737, -8.819, 11.764], [-2.744, -4.383, 11.78], [-2.727, 0.03, 11.826], [-1.378, -18.792, 12.382], [-1.383, -14.399, 12.404], [-1.363, -9.946, 12.41], [-1.365, -5.524, 12.421], [-1.354, -1.079, 12.401], [-1.357, -23.13, 12.383], [-4.116, -18.581, 12.618], [-4.107, -14.193, 12.634], [-4.093, -9.749, 12.669], [-4.105, -5.316, 12.645], [-4.065, -0.929, 12.5], [-4.087, -22.977, 12.68], [-4.104, -20.144, 12.622], [-4.113, -15.732, 12.607], [-4.106, -11.321, 12.656], [-4.093, -6.857, 12.625], [-4.089, -2.418, 12.551], [-4.064, -24.583, 12.775], [-5.369, -20.923, 13.29], [-5.394, -16.499, 13.335], [-5.421, -12.081, 13.276], [-5.373, -7.678, 13.319], [-5.426, -3.173, 13.222], [-5.399, -25.27, 13.203], [-2.829, -20.905, 13.284], [-2.845, -16.533, 13.287], [-2.795, -12.08, 13.267], [-2.797, -7.66, 13.274], [-2.801, -3.182, 13.257], [-2.756, -25.201, 13.496], [-1.371, -19.955, 13.845], [-1.406, -15.529, 13.896], [-1.378, -11.093, 13.876], [-1.361, -6.646, 13.862], [-1.377, -2.205, 13.821], [-1.245, -24.303, 13.737], [-8.464, -19.317, 16.106], [-6.658, -13.971, 16.1], [-4.081, -35.2, 14.4], [-7.224, -30.126, 16.303], [-5.524, -24.19, 16.123], [-4.174, -17.608, 14.344], [-7.94, -11.516, 16.354], [-5.727, -32.488, 16.223], [-9.027, -27.902, 16.231], [-7.135, -22.026, 16.121], [-7.665, -16.651, 16.372], [-5.072, -10.89, 16.126], [-8.445, -32.681, 16.265], [-6.218, -27.284, 16.018], [-4.103, -22.0, 14.423], [-5.743, -19.272, 16.345], [-9.561, -13.232, 14.647], [-6.986, -35.256, 16.218], [-4.209, -30.544, 14.64], [-8.306, -24.996, 15.857], [-5.532, -21.031, 18.561], [-8.72, -15.588, 18.581], [-6.526, -10.411, 18.508], [-4.341, -31.545, 18.49], [-7.619, -26.469, 18.411], [-7.073, -18.317, 18.595], [-4.881, -13.053, 18.293], [-8.179, -34.276, 18.6], [-5.93, -28.955, 18.409], [-3.944, -23.526, 18.395], [-4.335, -18.284, 18.537], [-7.636, -13.078, 18.568], [-5.413, -34.236, 18.46], [-8.66, -29.075, 18.589], [-6.724, -23.628, 18.438], [-8.273, -20.88, 18.551], [-5.981, -15.707, 18.526], [-3.801, -10.394, 18.646], [-7.064, -31.681, 18.662], [-4.888, -26.262, 18.443], [-5.77, -17.427, 20.905], [-9.048, -12.128, 20.905], [-6.862, -33.322, 20.905], [-4.677, -28.024, 20.905], [-7.955, -22.725, 20.905], [-4.13, -20.076, 20.905], [-7.409, -14.777, 20.905], [-5.223, -35.972, 20.905], [-8.501, -30.673, 20.905], [-6.316, -25.374, 20.905], [-6.862, -20.076, 20.905], [-4.677, -14.777, 20.905], [-7.955, -35.972, 20.905], [-5.77, -30.673, 20.905], [-9.048, -25.374, 20.905], [-8.501, -17.427, 20.905], [-6.316, -12.128, 20.905], [-4.13, -33.322, 20.905], [-7.409, -28.024, 20.905], [-5.223, -22.725, 20.905], [-8.319, -19.193, 23.26], [-6.134, -13.894, 23.26], [-3.948, -35.088, 23.26], [-7.226, -29.79, 23.26], [-5.041, -24.491, 23.26], [-4.494, -16.544, 23.26], [-7.773, -11.245, 23.26], [-5.587, -32.439, 23.26], [-8.866, -27.141, 23.26], [-6.68, -21.842, 23.26], [-7.226, -16.544, 23.26], [-5.041, -11.245, 23.26], [-8.319, -32.439, 23.26], [-6.134, -27.141, 23.26], [-3.948, -21.842, 23.26], [-5.587, -19.193, 23.26], [-8.866, -13.894, 23.26], [-6.68, -35.088, 23.26], [-4.494, -29.79, 23.26], [-7.773, -24.491, 23.26]]}, "notes_on_the_results": {"known_limit": "Some atoms of the film's first layer have been pulled away from its other layers, to over 1.3 times their distance as laid. Parting the film just behind that layer wasn't calculated.", "warnings": ["The ceramic's highest atom, from which the height is taken, is one Al that stands 0.55 Å higher than the top of the bare face. It needn't have risen alone.", "In every placing that PET-MAD tried, some atom left its layer, so this interface is not abrupt."]}, "run_times": ["search of a film's placings with PET-MAD (248 atoms): 383 s on 16 vCPUs (AMD EPYC).", "r²SCAN+rVV10 relaxation of a slab, 6 runs (80 to 248 atoms): 83 to 885 s each on 16 vCPUs (AMD EPYC, Intel Xeon).", "r²SCAN+rVV10 levels of a slab (248 atoms): 104 s on 16 vCPUs (AMD EPYC)."]}